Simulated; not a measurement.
{"formula": "Ba2Au4Ge3Bi", "space_group": "P-4m2", "property": "plasma frequency and Fermi velocity", "method": {"name": "r²SCAN", "program": "The DFT code and BoltzTraP2 26.3.1", "known_error": "In our tests on 28 metals, its plasma frequencies missed the measured ones by 13% in the median and were mostly too high, most of all in the magnets Fe and FeSn, at 1.7 and 2.6 times the measured."}, "notes": ["BoltzTraP2 interpolated the bands from 1386 irreducible k-points. The sums over the Fermi surface are at 300 K, without spin–orbit coupling. The plasma frequency is Drude's, unscreened. All electrons are taken to have one mean free path λ, which isn't calculated. Correlations that make electrons heavier are left out."], "structure": {"cell": {"a": 4.692, "c": 11.056}, "sites": [["Ba", "2g", 0, 0.5, 0.2369], ["Au", "1a", 0, 0, 0], ["Au", "1b", 0.5, 0.5, 0], ["Au", "2g", 0, 0.5, 0.6512], ["Ge", "1c", 0.5, 0.5, 0.5], ["Ge", "2g", 0, 0.5, 0.8828], ["Bi", "1d", 0, 0, 0.5]], "relaxed_in": "r²SCAN", "starting_structure": "a calculated one from the Alexandria database"}, "values": {"plasma_frequency_eV": 4.25, "rms_fermi_velocity_1e5_m_per_s": 6.34, "resistivity_times_mean_free_path_1e-16_ohm_m2": 18.4, "lowest_plasma_frequency_eV": 3.12, "highest_plasma_frequency_eV": 4.71, "resistivity_times_mean_free_path_along_best_axis_1e-16_ohm_m2": 14.8, "resistivity_times_mean_free_path_along_worst_axis_1e-16_ohm_m2": 36.8}, "ground_state": {"method": "r²SCAN", "program": "dft", "energy_above_hull_meV_per_atom": 56, "magnetic_order": "none"}, "notes_on_the_results": {"notes": ["The plasma frequency is 4.71 eV in the ab plane and 3.12 along c, with a root mean square of 4.25. On their own k-mesh, these sums have 0.42 states per eV and atom at the Fermi level.", "The resistivity times λ is 14.8 × 10⁻¹⁶ Ω m² in the ab plane and 36.8 along c, with a harmonic mean of 18.4."]}, "run_times": {"this_property": ["r²SCAN single point with band energies (10 atoms, 196 k-points, bands at 40 k-points): 32 s on 4 vCPUs (AMD EPYC).", "r²SCAN single point with band energies, 9 runs (10 atoms, 196 k-points): from 18 s (bands at 92 k-points) to 45 s (bands at 320 k-points) on 16 vCPUs (AMD EPYC), summing to 5.7 min.", "BoltzTraP2, band interpolation and Boltzmann transport, 5 runs (10 atoms, 5 bands): from 4 s (92 irreducible k-points) to 18 s (1,386 irreducible k-points) on 4 vCPUs (AMD EPYC), summing to 39 s.", "Together these used 96 vCPU-minutes."]}}